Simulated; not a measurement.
{"formula": "CuAgSb", "space_group": "F-43m", "property": "relaxed structure and formation energy", "method": {"name": "r²SCAN", "program": "dft", "known_error": "On compounds other than oxides and halides in our tests, it missed measured formation enthalpies by 0.06 eV per atom and volumes by 1.6% on average. Its competing phases and elements may have used any of our builds. Put on one zero, their energies agreed within 0.13 meV per atom in nine of ten, but about one magnetic run in fifty ended in another state."}, "notes": ["A learned potential took the relaxation's first steps, and DFT finished it. No distortion of lower symmetry was looked for, except any that an order of spins or orbitals brings, so the crystal may be unstable against one.", "The values with spin–orbit coupling rest on a further run, with no atom moved. All the others leave it out.", "The hull is built from a list of measured and predicted phases of these elements, in the same method. Most of those were relaxed by a learned potential and then loosely by DFT, which in a few left the potential's cell as it was.", "In our tests the cohesive energies of 22 transition metals missed by 0.4 eV per atom on average, and a compound carries its elements' errors in proportion.", "The states at the Fermi level are averaged over about 0.1 eV.", "The formation energy is relative to fcc Cu, fcc Ag and rhombohedral Sb.", "Our list of phases has no other structure of this formula, so none was compared."], "structure": {"cell": {"a": 6.158}, "sites": [["Cu", "4a", 0, 0, 0], ["Ag", "4c", 0.25, 0.25, 0.25], ["Sb", "4d", 0.75, 0.75, 0.75]], "relaxed_in": "r²SCAN", "before_relaxation": {"source": "a calculated one from the Alexandria database", "space_group": "F-43m", "cell": {"a": 6.227}, "sites": [["Cu", "4a", 0, 0, 0], ["Ag", "4c", 0.25, 0.25, 0.25], ["Sb", "4d", 0.75, 0.75, 0.75]]}}, "values": {"formation_energy_eV_per_atom": 0.039, "energy_above_hull_meV_per_atom": 39, "cohesive_energy_eV_per_atom": 3.06, "band_gap_eV": 0.0, "states_at_fermi_level_per_eV_per_atom": 0.33, "unenhanced_sommerfeld_coefficient_mJ_per_K2_per_mol_of_atoms": 0.77, "density_g_per_cm3": 8.34, "volume_Å3_per_atom": 19.46, "magnetic_order": "none", "formation_energy_with_spin_orbit_eV_per_atom": 0.041, "band_gap_with_spin_orbit_eV": 0.0, "states_at_fermi_level_with_spin_orbit_per_eV_per_atom": 0.33, "dimensions_of_bonding": 3, "is_polar": false, "nearest_neighbours_Å": {"Cu–Ag": 2.67, "Cu–Sb": 2.67}, "neighbours": {"Cu": "4 Ag at 2.67 Å and 4 Sb at 2.67 Å", "Ag": "4 Cu at 2.67 Å and 6 Sb at 3.08 Å", "Sb": "4 Cu at 2.67 Å and 6 Ag at 3.08 Å"}, "lowest_mixture_of_other_formulas": [{"formula": "Ag", "share_of_atoms": 0.333}, {"formula": "Cu", "share_of_atoms": 0.333}, {"formula": "Sb", "share_of_atoms": 0.333}], "energy_above_that_mixture_meV_per_atom": 39}, "notes_on_the_results": {"notes": ["No lower state came from starting with parallel spins."]}, "run_times": {"relaxation_and_ground_state": ["The learned potential PET-MAD, first guess at the structure, which DFT may not use (3 atoms): 10 s on 4 vCPUs (Intel Xeon).", "r²SCAN single point, 4 runs (3 atoms): from 5 s (8×8×8 k-mesh, light settings) to 7 s (8×8×8 k-mesh, spin-polarised, light settings) on 4 vCPUs (AMD EPYC), summing to 24 s.", "r²SCAN relaxation, 2 runs (3 atoms, 4 steps): 8 s (9×9×9 k-mesh) and 12 s (15×15×15 k-mesh) on 4 vCPUs (AMD EPYC).", "r²SCAN single point with band energies (3 atoms, 9×9×9 k-mesh, bands at 132 k-points): 8 s on 4 vCPUs (AMD EPYC).", "r²SCAN single point with density of states (3 atoms, 13×13×13 k-mesh): 10 s on 4 vCPUs (AMD EPYC).", "r²SCAN+SOC single point with density of states (3 atoms, 13×13×13 k-mesh): 25 s on 4 vCPUs (AMD EPYC).", "Together these used 6.5 vCPU-minutes."]}}